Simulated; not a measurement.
{"formula": "Ag2CdGeTe4", "space_group": "I-42m", "property": "a calculation that gave no result", "of": {"calculation": "an absorption spectrum with spin–orbit coupling", "settings": {"gap": "HSE06", "wavelength": 589, "thickness": 500}}, "method": {"name": "an absorption spectrum with spin–orbit coupling, for the crystal as relaxed in r²SCAN+rVV10", "program": "dft"}, "notes": ["The remaining notes are on the crystal's structure and ground state.", "The ground state's two gaps alone don't show whether spin–orbit coupling has inverted the bands.", "r²SCAN+rVV10 puts Cu's and Ag's filled d levels too high, so such a compound's gap is typically 0.6 to 1.1 eV too narrow, and can close."], "structure": {"cell": {"a": 6.323, "c": 12.663}, "sites": [["Ag", "4d", 0, 0.5, 0.25], ["Cd", "2a", 0, 0, 0], ["Ge", "2b", 0, 0, 0.5], ["Te", "8i", 0.2335, 0.2335, 0.3756]], "relaxed_in": "r²SCAN+rVV10", "starting_structure": "a calculated one from the Open Quantum Materials Database"}, "ground_state": {"method": "r²SCAN+rVV10", "program": "dft", "energy_above_hull_meV_per_atom": 12, "magnetic_order": "none"}, "notes_on_the_results": {"notes": ["With spin–orbit coupling r²SCAN's bands have no gap, against 0.12 eV without it, and a metal's spectrum with the coupling hasn't been set up here."]}, "run_times": {"this_calculation": ["r²SCAN single point, 2 runs (8 atoms): 11 s (36 k-points) and 12 s (147 k-points) on 4 vCPUs (AMD EPYC).", "r²SCAN single point with band energies, 4 runs (8 atoms, 5×5×5 k-mesh): from 19 s (bands at 10 k-points) to 37 s (bands at 61 k-points) on 4 vCPUs (AMD EPYC), summing to 1.7 min.", "r²SCAN+SOC single point with band energies (8 atoms, 75 k-points, with a search for the band edges over many further k-points): 59 s on 16 vCPUs (AMD EPYC).", "Together these used 24 vCPU-minutes."]}}